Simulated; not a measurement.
{"formula": "YZnAlGe2", "space_group": "P3m1", "property": "Bader charges", "method": {"name": "r²SCAN, with Bader's analysis of the density", "program": "our DFT code", "known_error": "In our tests on over 100 crystals, our DFT code's and VASP's mean charges of an element differed by 0.01 e in the median, and by about 0.3 e at most, in perchlorates, where our DFT code's match a calculation with all the electrons."}, "notes": ["Sites are numbered by element in the order of the structure's list, and are given only where an element's atoms differ by 0.05 e or more.", "A Bader charge is not an oxidation state: in a salt it's usually smaller, and in an alloy it also counts how the atoms share the space.", "Our own script averages the atoms' charges, and gives any maximum of the density on a bond between two like atoms of a non-metal or metalloid to those atoms.", "Electrons between the atoms, as in an electride, count as an atom's unless the density has a maximum there."], "values": {"mean_charges_e": {"Y": 1.72, "Zn": 0.23, "Al": 1.79, "Ge": -1.87}, "charges_of_unlike_sites_e": {"Ge1": -2.21, "Ge2": -1.53}, "mean_basin_volumes_Å3": {"Y": 16.1, "Zn": 16.1, "Al": 9.0, "Ge": 30.5}}, "structure": {"cell": {"a": 4.16, "c": 6.822}, "sites": [["Y", "1a", 0, 0, 0], ["Zn", "1b", "1/3", "2/3", 0.3469], ["Al", "1c", "2/3", "1/3", 0.6173], ["Ge", "1b", "1/3", "2/3", 0.7403], ["Ge", "1c", "2/3", "1/3", 0.2455]], "relaxed_in": "r²SCAN", "starting_structure": "a calculated one, made by putting other elements into a structure from the Materials Project or the Crystallography Open Database and relaxing it with the learned potential PET-OMat"}, "ground_state": {"method": "r²SCAN", "program": "our DFT code", "energy_above_hull_meV_per_atom": 0, "magnetic_order": "none"}, "run_times": {"this_property": ["Our DFT code, r²SCAN single point with Bader charges (5 atoms, 1,125 k-points): 18 s on 4 vCPUs (AMD EPYC)."]}}